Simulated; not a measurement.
{"formula": "HfCoCuAl", "space_group": "F-43m", "property": "magnetic ordering temperature, exchange couplings and magnons", "method": {"name": "r²SCAN linear response, with a classical Monte Carlo", "program": "The DFT code and UppASD 6.0.2"}, "notes": ["The spins are turned slightly, with all the electrons free to relax, and the energy is mapped on E = −Σ J e·e over pairs of unit vectors, so a positive J favours parallel spins.", "The Curie–Weiss temperature is much rougher than an ordering temperature, and can have the wrong sign where couplings compete.", "A coupling's neighbours are the number of such pairs that an atom of its first site has, on average.", "The values leave out spin–orbit coupling.", "The remaining notes are on the crystal's structure and ground state.", "r²SCAN puts the magnetic metals Cr, Fe and Co too low in energy beside many of their compounds, so one that has been made can seem unstable, most of all where that element is among its competing phases.", "r²SCAN can give a metal moments that are too large, or that the real one lacks, and can choose the wrong order."], "caution": "Some of these results are doubtful; see the notes after them.", "values": {"neel_temperature_K": 192, "mean_field_temperature_K": 237, "curie_weiss_temperature_K": -218, "model_keeps_the_order": true, "magnon_bandwidth_meV": 173, "fastest_magnon_speed_km_per_s": 86, "slowest_magnon_speed_km_per_s": 62, "mean_spins_with_what_they_induce_μB": {"Co": 1.28}, "chief_couplings": [{"pair": "Co–Co", "distance_Å": 4.32, "neighbours": 12, "spins": "half opposed", "J_meV": -4.42}, {"pair": "Co–Co", "distance_Å": 6.12, "neighbours": 6, "spins": "opposed", "J_meV": -7.04}, {"pair": "Co–Co", "distance_Å": 7.49, "neighbours": 6, "spins": "parallel", "J_meV": 0.89}, {"pair": "Co–Co", "distance_Å": 7.49, "neighbours": 6, "spins": "parallel", "J_meV": 0.48}, {"pair": "Co–Co", "distance_Å": 7.49, "neighbours": 12, "spins": "opposed", "J_meV": 0.18}, {"pair": "Co–Co", "distance_Å": 8.65, "neighbours": 6, "spins": "parallel", "J_meV": 1.38}, {"pair": "Co–Co", "distance_Å": 8.65, "neighbours": 6, "spins": "parallel", "J_meV": 0.58}, {"pair": "Co–Co", "distance_Å": 9.67, "neighbours": 12, "spins": "opposed", "J_meV": 0.55}, {"pair": "Co–Co", "distance_Å": 9.67, "neighbours": 12, "spins": "parallel", "J_meV": 0.27}, {"pair": "Co–Co", "distance_Å": 11.44, "neighbours": 24, "spins": "parallel", "J_meV": 0.34}, {"pair": "Co–Co", "distance_Å": 11.44, "neighbours": 24, "spins": "opposed", "J_meV": 0.06}, {"pair": "Co–Co", "distance_Å": 12.23, "neighbours": 6, "spins": "parallel", "J_meV": 0.43}]}, "structure": {"cell": {"a": 6.116}, "sites": [["Hf", "4a", 0, 0, 0], ["Co", "4c", 0.25, 0.25, 0.25], ["Cu", "4d", 0.75, 0.75, 0.75], ["Al", "4b", 0.5, 0.5, 0.5]], "relaxed_in": "r²SCAN", "starting_structure": "a calculated one from the Open Quantum Materials Database"}, "ground_state": {"method": "r²SCAN", "program": "dft", "energy_above_hull_meV_per_atom": 57, "magnetic_order": "antiferromagnetic"}, "notes_on_the_results": {"notes": ["In this calculation it is a metal.", "All of one atom's couplings add up to: Co +69.9 meV. In such a sum each counts as positive where it favours this order. The model fades them out between 12 and 24 Å, and each sum is of the faded ones, though the chief couplings are given whole. Pairs that the crystal's symmetry relates have different couplings in this order, which no Heisenberg model on a rigid lattice would give. One cause may be that the order strains the cell, so that the pairs' lengths differ from those listed by up to 0.03 Å. The couplings are therefore averaged for all but the magnons, and then add up to: Co +61.4 meV. In the model, parallel spins lie 59 meV per spin above this order, with the structure held.", "In the model this order is stable against every small turn, so no spiral, canting or other order lies lower.", "Couplings that oppose this order cancel 42% of those that favour it. The Monte Carlo's figure is sensitive to errors in that share.", "The magnons are from linear spin-wave theory without anisotropy. The higher magnons would be broadened by the electrons' spin flips.", "The response is on a k-mesh of 864 points, with a smearing of 0.1 eV.", "A metal's distant couplings converge slowly. In our test on 142 metals of up to 16 atoms, by the force theorem, a k-mesh 1.5 times as fine, with the couplings faded out by 36 Å, changed the mean-field temperature by a median 1%. It changed those stiffnesses and magnon speeds that we would give as values by a median 3%, and one in ten by over 14%, and it reversed the order's stability against small turns in 9 of the metals.", "The remaining notes are on the crystal's structure and ground state.", "In its magnetic order, a distortion strains the crystal by up to 0.3% and shifts atoms by up to 0.02 Å, which is averaged out in the structure that is given."]}, "run_times": {"this_property": ["r²SCAN single point (8 atoms, 196 k-points, spin-polarised, light settings): 10 s on 4 vCPUs (Intel Xeon).", "r²SCAN single point with exchange couplings (8 atoms, 864 k-points, spin-polarised): 7.3 min on 8 vCPUs (Intel Xeon).", "UppASD, classical Heisenberg Monte Carlo temperature scan with the model's ground state and spin waves (2 spins and 958 couplings per cell, supercells of some thousands of spins): 7.6 min on 2 vCPUs (AMD EPYC).", "Together these used 74 vCPU-minutes."]}}